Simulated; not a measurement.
{"formula": "Pb3O4", "space_group": "P4_2/mbc", "property": "point defect", "of": {"defect": "C on O's site", "site": ["O", "8h", 0.0945, 0.6342, 0]}, "method": {"name": "r²SCAN supercell at one k-point, searched from several starting structures in PBEsol, corrected for its size, and set against HSE06's band edges", "program": "VASP 6.6.1, with our DFT code for the band edges and the permittivity, and pydefect 0.10.1 for the correction", "known_error": "Twenty-four acceptors' levels were 0.26 eV from measured ones on average, and mostly too deep; formation energies were 0.5 eV off for Schottky and Frenkel pairs, nearly all in halides, and a like calculation of neutral oxygen vacancies was 0.8 eV off."}, "notes": ["The band edges are HSE06's, by our DFT code, 2.1 eV apart. Aligned by the mean electrostatic potential, HSE06's valence-band top lies 0.36 eV below r²SCAN's, and its conduction-band bottom 0.22 eV above r²SCAN's, whose gap is 1.50 eV with the supercell's settings. These values leave out spin–orbit coupling, which narrows the ground state's gap by 0.04 eV. Unless it is said below, a deep level stays put while those edges move, so its depth changes by that edge's shift.", "The remaining notes are on the crystal's structure and ground state.", "The gap in r²SCAN is typically 20 to 30% too narrow, by our tests."], "caution": "Some of these results are doubtful; see the notes after them.", "values": {"stable_charges": null, "transition_levels": null, "formation_energy_with_fermi_level_at_valence_band_top_eV": null, "formation_energy_with_fermi_level_in_mid_gap_eV": null}, "structure": {"cell": {"a": 8.902, "c": 6.631}, "sites": [["Pb", "4d", 0, 0.5, 0.25], ["Pb", "8h", 0.1453, 0.1641, 0], ["O", "8g", 0.3289, 0.8289, 0.25], ["O", "8h", 0.0945, 0.6342, 0]], "relaxed_in": "r²SCAN", "starting_structure": "a measured one from the Crystallography Open Database"}, "ground_state": {"method": "r²SCAN", "program": "our DFT code", "energy_above_hull_meV_per_atom": 0, "magnetic_order": "none"}, "notes_on_the_results": {"notes": ["Charges from +4 to −2 were calculated, in a supercell of 56 atoms whose images lie 11.1 Å apart. There, at one mean-value k-point, away from Γ, VASP relaxed 21 defect structures with PBEsol, and then, with r²SCAN, the best at each charge that the defect held. A relaxation stops, often at its first step in the second functional, once it is predicted to gain under 4 meV more in the first or 8 meV in the second, and that gain is counted. One that runs out of steps may have up to 50 meV left. The size correction (after Kumagai and Oba) uses a static permittivity of 14.4 to 16.2 by axis. Of two sites it is on the one that is lowest at a charge of −2, by 0.60 eV in PBEsol. Its other charges were started only there, and on another site its levels may differ.", "The defect's levels aren't settled, since at a charge of +3, +1 and 0 the whole cell rearranged. Started from the same rearrangement, the perfect supercell gains nothing that matters in PBEsol, so the rearrangement is the defect's own, and reaches too far for this cell.", "The study goes on without counting those runs of the defect, so none of the numbers below is settled. As the Fermi level rises through the gap, the defect's charge goes from +4 to +2, then −2. (+4/+2) isn't settled: at a charge of +3, a state that holds its electron may be missing. Whatever that state's energy, the charges +4 and +2 cross 1.42 eV above the valence-band top and 0.67 eV below the conduction-band bottom. The charge of +2 may not be stable at all, since the state at a charge of +3 may lie lower. (+2/−2) isn't settled: at a charge of +1, a state that holds its electron may be missing. The charge of −2 may not be stable at all, since the state at a charge of 0 may lie lower.", "At a charge of −2, it has 4 Pb at 2.23 to 2.50 Å, where O had 3 Pb at 2.21 to 2.33 Å. At a charge of +2, it has 1 O at 1.15 Å, where O had 3 Pb at 2.21 to 2.33 Å (of which 3 Pb are now 2.93 to 4.03 Å away), and lies 2.0 Å off the site, and one O atom has moved 1.7 Å off its site. At a charge of +4, it has 2 O at 1.25 Å and 1 Pb at 2.30 Å, where O had 3 Pb at 2.21 to 2.33 Å (of which 2 Pb are now 3.23 to 4.21 Å away), and lies 1.6 Å off the site, and one Pb atom has moved 1.6 Å away from the defect's site.", "Formation energy, not settled: 6.42 eV with the Fermi level in mid-gap (2.24 eV at the valence-band top and 8.80 eV at the conduction-band bottom), with chemical potentials, counted from the elements at 0 K, of −3.75 eV for C and −0.67 eV for O, in equilibrium with solid PbO from the Materials Project and solid Pb₂O(CO₃) from the Materials Project. By these energies the crystal can't form from O₂ at 1000 K and 1 bar (−1.10 eV for O), so the growth that needs the least of that gas is taken, whether or not it is the best.", "At a charge of −2 the defect can capture a hole from the valence-band top, which frees 1.84 eV. Its luminescence isn't settled, since its levels aren't, so these numbers are only for information. The atoms then move, by 4.1 amu^½ Å in mass-weighted distance, and give 0.58 eV to phonons, so the emission peaks at 1.27 eV. Of that relaxation, 0.21 eV is the correction for the cell's size, mostly for the ions' polarisation beyond it. The motion and its forces are only those within the cell. By the forces that set off that motion, the phonons' mean energy is 35 meV, and so the Huang–Rhys factor is 16. That makes the band 0.33 eV wide at half its height in the cold, and 0.44 eV at 300 K. The two states' parabolas cross 0.70 eV up, which is the classical barrier to capture without light. Any error in HSE06's gap passes into these energies. This capture is at the level (−1/−2), 1.84 eV above the valence-band top and 0.25 eV below the conduction-band bottom. That isn't among the levels above, since the state at a charge of −1 misses being stable by 0.13 eV where it comes nearest. In that state, with one unpaired electron and 58% of the atoms' spin on one C, it has 3 Pb at 2.25 to 2.35 Å, where O had 3 Pb at 2.21 to 2.33 Å.", "At a charge of +3, +1 and 0 at least one starting structure didn't settle, or rearranged the whole cell, and is left out. Not every starting structure settled in the search for a distortion that traps an electron at a charge of +2, so a lower state at a charge of +1 may have been missed.", "These further numbers aren't settled. States at a charge of +3, +1 and 0 aren't counted, since the whole cell rearranged. If they are counted, then by r²SCAN's own states, at +4, +3, +2, +1, 0, −1 and −2, (+4/+3) lies 0.82 eV above the valence-band top, the metastable (+1/0) lies 0.94 eV above the valence-band top, the metastable (+2/+1) lies 0.67 eV below the conduction-band bottom, (+3/0) lies 0.63 eV below the conduction-band bottom and the uncounted state at a charge of +1 misses being stable by 0.52 eV. The formation energy in mid-gap is then 6.20 eV, under the conditions of growth that favour the defect most.", "At a charge of +2 it has moved so far that it is really an interstitial beside a vacancy. Only the nearest neighbours are listed, so longer bonds may be left out."]}, "run_times": {"this_property": ["Our DFT code, r²SCAN single point (28 atoms, 16 k-points): 15 s on 4 vCPUs (Intel Xeon 6975P-C).", "Our DFT code, HSE06 single point (28 atoms, 16 k-points): 82 s on 16 vCPUs (AMD EPYC).", "Our DFT code, r²SCAN single point with band energies (28 atoms, 54 k-points, bands at 4 k-points): 45 s on 4 vCPUs (Intel Xeon Platinum 8375C).", "Our DFT code, r²SCAN DFPT Γ-point phonons, permittivity and Born charges with their ground state (28 atoms, 36 k-points, further k-points of its own for the field's response): 6.3 min on 4 vCPUs (Intel Xeon 6975P-C).", "pydefect, finite-size charge corrections, 33 runs: 2 to 3 s each on 4 vCPUs, summing to 76 s.", "Its runs, timed or not, include those on the perfect crystal, and any on an element, but not those behind its hull of competing phases."]}}